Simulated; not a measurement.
{"formula": "MnGe2Te2F2", "space_group": "P-4m2", "property": "magnetocrystalline anisotropy and orbital moments", "method": {"name": "r²SCAN with spin–orbit coupling, in the projected form, by second variation", "program": "dft", "known_error": "On insulators with first-row d³ or high-spin d⁵ ions in our tests, it missed the measured anisotropy by up to 0.35 meV per magnetic atom. On eight of those in the DFT code, second variation missed by up to 0.13 meV, which was half of that crystal's measured value, and gave the wrong sign for one with a tiny anisotropy. r²SCAN has no unique form for spins that can tilt. On 60 random magnets with small cells, in the DFT code but with older PAW data and coarser k-meshes, the spin–orbit part in its multicollinear form, which we trust less, differed from the projected form's by a median of 21%, and had the other sign for 6. In the projected form, second variation came within 10% of self-consistent runs for 56 of the 58 of those that had both."}, "notes": ["In the calculated order, spins are opposed in all of the Mn–Mn pairs at 3.94 Å and in none at 5.57 Å. The real crystal's pattern can be another.", "None of the insulators with first-row d³ or high-spin d⁵ ions that we set against measurement had a measured anisotropy over 0.3 meV per magnetic atom. Where the calculated one was larger, PBE and r²SCAN have differed by as much as a factor of two or three.", "The anisotropy is for 0 K, and includes the dipolar energy. We haven't tested the orbital moments against measurements.", "The remaining notes are on the crystal's structure and ground state.", "r²SCAN can choose the wrong magnetic order, or give one to a crystal that really has none."], "caution": "The crystal's structure or ground state is in some doubt; see the notes after the results.", "structure": {"cell": {"a": 3.936, "c": 9.434}, "sites": [["Mn", "1a", 0, 0, 0], ["Ge", "2g", 0, 0.5, 0.3561], ["Te", "2g", 0, 0.5, 0.8032], ["F", "1c", 0.5, 0.5, 0.5], ["F", "1d", 0, 0, 0.5]], "relaxed_in": "r²SCAN", "starting_structure": "a calculated one from the Open Quantum Materials Database"}, "values": {"anisotropy_constant_MJ_per_m3": -0.49, "anisotropy_energy_meV_per_magnetic_atom": -0.45, "easy_plane_at_right_angles_to": "c", "direction_is_clear_of_the_known_error": true, "orbital_moments_μB": {"spins along c": {"Mn": 0.021}, "spins along a": {"Mn": 0.035}}}, "ground_state": {"method": "r²SCAN", "program": "dft", "energy_above_hull_meV_per_atom": 435, "magnetic_order": "antiferromagnetic"}, "notes_on_the_results": {"notes": ["Spin–orbit coupling is added to the collinear state by second variation. In r²SCAN the spin moments within atomic spheres are Mn ±4.25 μB. Without spin–orbit coupling, and on a rough k-mesh, the gap is about 0.7 eV.", "The spins lie in the plane at right angles to c. Along c they cost 0.45 meV per magnetic atom more, so K = −0.49 MJ/m³, to within about 0.02 from the k-points and their smearing.", "In meV per magnetic atom, the energy along a less that along c is made of −0.48 from spin–orbit coupling in second variation and +0.03 from the dipolar fields between the atoms (without a sample's shape). Half the change in each element's spin–orbit energy is Mn −0.17, Ge +0.03, Te −0.33, F +0.00. That splits what two elements cause together equally between them, and would add up to the first part if second order were exact.", "Orbital moments are means over a site's atoms, projected on orthogonalised (Löwdin) atomic orbitals, in second variation, and positive where parallel to the atom's spin.", "The dipolar part is summed over the spin density of the run without spin–orbit coupling. It leaves out each atom's field on itself, taking an atom to be all the points that lie nearest to it.", "In its projected form, r²SCAN sees the spin density only along the direction that is being tested, so a tilt of the spins away from that direction has no exchange field.", "The finest k-mesh has 600 points, with a smearing of 0.05 eV. The directions are compared by their free energies at that smearing. The PAW data and the cutoff, of 627 eV, are the defaults of the DFT code.", "The remaining notes are on the crystal's structure and ground state.", "Without a U, the gap in r²SCAN of a compound with moments on an open d shell can be several times too narrow."]}, "run_times": {"this_property": ["r²SCAN single point (14 atoms, 75 k-points, spin-polarised): 60 s on 4 vCPUs (Intel Xeon).", "NumPy and SciPy, dipolar sum over the spin density: 20 s on 4 vCPUs (Intel Xeon).", "r²SCAN single point with force-theorem magnetic anisotropy, continued from the converged state (14 atoms, 75 k-points, 600-point k-mesh for the non-self-consistent bands, spin-polarised): 11 min on 4 vCPUs (Intel Xeon).", "Together these used 49 vCPU-minutes."]}}